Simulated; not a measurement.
{"property": "capture of carriers at a defect's level", "host": "4H-SiC", "formula": "SiC", "space_group": "P6_3mc", "defect": "Ga on a site of Si next to a vacancy of Si", "symbol": "Ga_Si–v_Si", "level": "(0/-1)", "lies_on": "the hexagonal site of Si and the hexagonal site of Si", "series": ["Capture at the levels of Ga_Si–v_Si in 4H-SiC", "Capture at the (0/-1) level of Ga_Si in 4H-SiC, alone and with a neighbouring defect", "Capture at the (0/-1) level of v_Si in 4H-SiC, alone and with a neighbouring defect"], "method": "Every value is calculated by DFT, and not measured, in our plane-wave PAW DFT code. Each is under its method's name: the screened hybrid HSE06; DD-r²SCAN, which is r²SCAN with a share of 1/ε∞ = 0.151 of unscreened exact exchange; the middle-range hybrid HISS; or plain r²SCAN, whose gap is too narrow. The cell has 160 sites, on r²SCAN's lattice, with a shifted 2×2×2 k-mesh and smooth cutoffs centred on 390 eV (HSE06, DD-r²SCAN, HISS and r²SCAN). Each charge's start came from a search of many sites, shapes and spins in r²SCAN and HSE06, on an earlier build. HSE06 relaxed those starts. To find two states that a downhill path joins, one charge's structure is then given the other charge and relaxed. Each method relaxed both states at those spins, and followed each along the line through the minima, with closed shells kept unpolarised. Lower electronic states were searched for at both minima's structures, and not at the other points. The points take a looser SCF tolerance than the default, which moved a test's energy by under 0.2 meV. Where the carrier leaves its orbital on the defect, the difference of the two curves is extended as a straight line. Levels have Kumagai and Oba's correction (Phys. Rev. B 89, 195205), and count from that method's own band edges. The ions beyond the cell are added, as a second vibration that a point charge displaces, to the relaxation energies, Huang–Rhys factors, light, barriers and cross-sections. Cross-sections follow Alkauskas, Yan and Van de Walle (Phys. Rev. B 90, 075202), on each method's anharmonic curves. All take HSE06's electron–phonon coupling with the bands within 26 meV of the edge, uncorrected for the cell's charge, and a point charge's Sommerfeld factor at HSE06's harmonic mean mass. That analysis is by our own code. There is no spin–orbit coupling, dispersion term, vibrational entropy or narrowing of the gap by vibrations.", "lab_check": {"result": "This kind missed most of the marks that were set before it was compared with measurements. Only its levels passed. The figures are HSE06's, mostly for Si, Ge and GaN, and no gate oxide or silicon nitride was checked.", "levels": "Passed in HSE06 and DD-r²SCAN, and missed in the other two. 55 of 57 were found, and missed by 0.13 eV on average (10% of the gap), and by up to 0.67. DD-r²SCAN's missed by 0.13, HISS's by 0.18 and r²SCAN's by 0.28. Differences within a host missed by 0.14 eV, which is 90% of their mean size, though those over 0.2 eV had the right sign in 93% of pairs. The only three in oxides (Ga₂O₃ and ZnO) were all about 0.4 eV too shallow (34 to 71% of their depth). HSE06's gaps of GaN and AlN are 8% too narrow, and the other hybrids' 5 to 16% too wide. Oxides' gaps may be further off.", "relaxation_energies": "Missed. 20 were too large by 0.17 eV on average (53% of the measured mean), as an offset and not a factor, and the other hybrids' were larger still. In GaN about 0.07 eV of that comes from how the measured ones are defined. Changes within a host were good to 28%, and those over 0.1 eV had the right sign in 96% of pairs. Ten phonon energies were 37% too low, largely as they leave out the ions beyond the cell.", "light": "Missed. All 16 energies were too low, by 0.45 eV on average (17%; DD-r²SCAN's missed by 12% and HISS's by 11%) and by up to 1.3 in ZnO, though changes over 0.2 eV within a host all had the right sign. Ten widths in GaN were within 11% on average, but their order was unreliable.", "cross_sections": "Missed badly. 30 of 44 got a value. The 16 that release under three times their relaxation energy were off by a median factor of 10, and by up to 10⁵. The other 14 were off by a median factor of about 6,000, and by up to 10¹⁰ or more, nearly all too low, as were all 7 at attractive centres.", "barriers": "Missed. The cross-sections' own had a value for only 11, which missed by 0.02 eV on average, or as much as their size. Of the 16 classical barriers on the curves, 8 were under 0.1 eV, and the rest were 0.12 to 2.3 eV. So a high barrier or a small cross-section here doesn't show that the real capture is slow."}, "known_error": "A random sample, of 69 levels of 25 defects, was repeated in HSE06 in a cell about twice as large, at one k-point. In gaps over 2 eV the levels moved by 0.3% of the gap on average, the relaxation energies by 1.5% of their mean and the barriers by 5% of theirs. In narrower gaps those were 1.3%, 7% and 27%, the last mostly in a few cases. Cross-sections typically moved under twofold, but at worst by over 10⁵ (in Ge). By the later, fuller set of those repeats, about one in nine distances between the minima, and one in seven Huang–Rhys factors, moved by 10% or more. Searching 26 crossings in all coordinates changed their barriers by about 20% of their mean, and lowered 5 by over 0.1 eV. In a small cell, VASP's HSE06 repeated 172 sums of the two relaxation energies to 0.3% of their mean in the wider gaps, and to 0.5% in the narrower. In one more it ended in another electronic state, and was 55% higher. A barrier that rests on an extended curve is rough. Searching 61 defects again, with three times the random moves, found a lower state at 7 of their 183 stable charges (4%).", "definitions": "Q is the mass-weighted distance along the straight line from the higher charge's minimum (x = 0) to the lower's (x = 1). A charge's relaxation energy is its energy at the other's structure above its own minimum. Its phonon energy is from the cell's curvature along Q about that minimum, and its Huang–Rhys factor counts the phonons in its relaxation. A barrier on the curves is the least classical energy at which the two states meet, with the carrier at its band's edge. Tunnelling or a crossing off the line can make a real activation energy far lower, and a repulsive centre's field adds to it. Marcus's is (released − λ)²/4λ, for the mean relaxation energy λ, where the two are within twofold. A capture is inverted if it releases more than the final charge's relaxation energy. Light's energies are vertical ones, between the level and that band's edge. They're given where they lie in the gap and both charges keep the carrier on the defect, and don't show that it glows. A width is at half height, for a Gaussian. It takes one vibration along the line for all those in the cell, and so is narrower than they would give wherever soft and stiff ones both take part. A cross-section is for direct capture by many phonons alone, into one final structure, and is the coefficient over √(3kT/m), with the density-of-states mass. It leaves out capture through excited or hydrogen-like states, other vibrations, Auger capture and light, so a real one can be far larger. The carrier is taken to be in its band, though many oxides trap holes by themselves. A host's atom between the sites, with an empty site beside it, has sometimes just swung aside by about 1 Å, with its bonds whole. A small v is a vacancy.", "notes_with_values_in_HSE06_unless_they_name_another_method": ["Some of these results are doubtful; see the notes after them."], "band_gap_eV": {"HSE06": 3.14, "DD-r²SCAN": 3.5, "HISS": 3.68, "r²SCAN": 2.61}, "level_above_valence_band_eV": {"HSE06": 0.74, "DD-r²SCAN": 0.76, "HISS": 0.84, "r²SCAN": 0.45}, "distance_between_the_minima_u½Å": {"HSE06": 0.9, "DD-r²SCAN": 0.86, "HISS": 0.98, "r²SCAN": 0.69}, "longest_move_of_an_atom_Å": {"HSE06": 0.16, "DD-r²SCAN": 0.15, "HISS": 0.17, "r²SCAN": 0.12}, "part_of_each_relaxation_energy_from_ions_beyond_the_cell_eV": 0.09, "states": [{"charge": 0, "net_spin_μB": 1, "structure_in_HSE06": "One Ga lies on a 4-fold site of Si, with 4 C at 1.95 to 2.05 Å. A 4-fold site of Si is empty, 3.07 Å from the Ga.", "relaxation_energy_eV": {"HSE06": 0.28, "DD-r²SCAN": 0.27, "HISS": 0.35, "r²SCAN": 0.2}, "phonon_energy_meV": {"HSE06": 46, "DD-r²SCAN": 47, "HISS": 50, "r²SCAN": 46}, "Huang_Rhys_factor": {"HSE06": 4.8, "DD-r²SCAN": 4.6, "HISS": 6.0, "r²SCAN": 3.2}}, {"charge": -1, "net_spin_μB": 2, "structure_in_HSE06": "One Ga lies on a 4-fold site of Si, with 4 C at 1.96 to 2.03 Å. A 4-fold site of Si is empty, 3.03 Å from the Ga.", "relaxation_energy_eV": {"HSE06": 0.32, "DD-r²SCAN": 0.31, "HISS": 0.4, "r²SCAN": 0.23}, "phonon_energy_meV": {"HSE06": 48, "DD-r²SCAN": 50, "HISS": 52, "r²SCAN": 49}, "Huang_Rhys_factor": {"HSE06": 5.5, "DD-r²SCAN": 5.2, "HISS": 6.8, "r²SCAN": 3.6}}], "electron_capture": {"reaction": "Ga_Si–v_Si(0) + e⁻ → Ga_Si–v_Si(-1)", "centre": "neutral", "energy_released_eV": {"HSE06": 2.4, "DD-r²SCAN": 2.74, "HISS": 2.84, "r²SCAN": 2.16}, "barrier_rests_on_an_extended_curve_in": "HSE06, DD-r²SCAN and r²SCAN", "barrier_on_the_curves_eV": {"HSE06": "over 2.5", "DD-r²SCAN": "over 2.5", "HISS": "over 2.5", "r²SCAN": "over 2.5"}, "Marcus's_barrier_eV": {"HSE06": "over 2.5", "DD-r²SCAN": "over 2.5", "HISS": "over 2.5", "r²SCAN": "over 2.5"}, "emitted_light_eV": {"HSE06": 2.08, "DD-r²SCAN": 2.43, "HISS": 2.44, "r²SCAN": 1.93}, "its_width_at_0_K_eV": {"HSE06": 0.36, "DD-r²SCAN": 0.36, "HISS": 0.39, "r²SCAN": 0.32}, "absorbed_light_that_frees_the_carrier_eV": {"HSE06": 2.68, "DD-r²SCAN": 3.01, "HISS": 3.2, "r²SCAN": 2.36}, "doubts_on_the_cross_section": "In HSE06 the capture releases over three times its relaxation energy, where one vibration gives far too little, and other routes usually take over.", "direct_multiphonon_cross_section_at_300_K_cm²": {"HSE06": "under 1e-24", "DD-r²SCAN": "under 1e-24", "HISS": "under 1e-24", "r²SCAN": "under 1e-24"}, "in_HSE06": {"coupling_eV_per_u½Å": 0.0046, "coupling_taken_at": "Ga_Si–v_Si(-1)", "Sommerfeld_factor_at_300_K": 1.0}}, "hole_capture": {"reaction": "Ga_Si–v_Si(-1) + h⁺ → Ga_Si–v_Si(0)", "centre": "attractive", "energy_released_eV": {"HSE06": 0.74, "DD-r²SCAN": 0.76, "HISS": 0.84, "r²SCAN": 0.45}, "barrier_on_the_curves_eV": {"r²SCAN": 0.09}, "Marcus's_barrier_eV": {"HSE06": 0.16, "DD-r²SCAN": 0.19, "HISS": 0.14, "r²SCAN": 0.06}, "emitted_light_eV": {"HSE06": 0.46, "DD-r²SCAN": 0.49, "HISS": 0.48, "r²SCAN": 0.25}, "its_width_at_0_K_eV": {"HSE06": 0.31, "DD-r²SCAN": 0.31, "HISS": 0.34}, "absorbed_light_that_frees_the_carrier_eV": {"HSE06": 1.06, "DD-r²SCAN": 1.07, "HISS": 1.24, "r²SCAN": 0.68}, "doubts_on_the_cross_section": "An attractive centre often captures much faster through its hydrogen-like states.", "direct_multiphonon_cross_section_at_300_K_cm²": {"HSE06": 4.3e-15, "DD-r²SCAN": 2.8e-15, "HISS": 5.4e-15, "r²SCAN": 2.6e-14}, "its_range_among_the_hybrids_in_decades": 0.3, "in_HSE06": {"coupling_eV_per_u½Å": 0.049, "coupling_taken_at": "Ga_Si–v_Si(0)", "Sommerfeld_factor_at_300_K": 13.0, "coefficient_at_300_K_cm³_per_s": 3.9e-08, "cross_section_cm²": {"150 K": 6.7e-15, "450 K": 4e-15}, "its_activation_energy_near_300_K_eV": -0.01}}, "agreement_between_methods": {"the_level_lies": {"in the gap's lower half": "HSE06, DD-r²SCAN, HISS and r²SCAN"}, "the_lower_barrier_on_the_curves_is": {"the hole's": "HSE06, DD-r²SCAN, HISS and r²SCAN"}, "the_electron's_capture_is": {"inverted": "HSE06, DD-r²SCAN, HISS and r²SCAN"}, "the_hole's_capture_is": {"inverted": "HSE06, DD-r²SCAN, HISS and r²SCAN"}, "range_of_λ_among_the_hybrids_as_percent_of_its_mean": 27}, "atoms_in_HSE06": {"orbital_that_takes_the_carrier": "By Löwdin's projections at x = 0.5 and one k-point, which can make like atoms differ, it has 60% on C1 (mostly p) and 5% on C10 (mostly p), and 6% on the half of the atoms that is furthest from the defect.", "bonds_and_near_distances_that_change_most_Å_from_0_to_-1": ["C5–C1 3.400 → 3.226", "C6–C1 3.520 → 3.417", "C7–C1 3.518 → 3.416", "Si2–C1 1.843 → 1.813", "Si1–C1 1.839 → 1.809", "C3–Ga1 1.975 → 1.996", "C2–Ga1 1.970 → 1.991", "Si1–C9 1.878 → 1.898", "C8–Si2 1.868 → 1.888"], "shortest_distances_between_a_vacancy's_neighbours_Å": ["C–C 3.40 → 3.23 (3.08 in the perfect crystal)", "C–C 3.39 → 3.39 (3.09 in the perfect crystal)", "C–C 3.39 → 3.39 (3.08 in the perfect crystal)", "C–C 3.44 → 3.45 (3.09 in the perfect crystal)", "C–C 3.52 → 3.42 (3.08 in the perfect crystal)", "C–C 3.52 → 3.42 (3.09 in the perfect crystal)"], "columns": "atom | place at x = 0, in Å from the defect's middle | move to x = 1, in Å | moments at x = 0 and 1, in μB | Bader charges likewise", "nearest_atoms": ["Ga1 | -0.79 1.31 0.02 | 0.05 -0.01 -0.03 | 0.01 0.04 | 1.32 1.33", "C1 | 0.88 0.72 -0.80 | 0.03 -0.16 0.04 | -0.07 0.56 | -1.73 -2.00", "C2 | -2.39 0.41 -0.69 | 0.01 0.00 0.00 | 0.00 0.00 | -2.64 -2.66", "C3 | -0.75 1.35 2.00 | 0.00 0.00 -0.01 | 0.00 0.00 | -2.63 -2.66", "C4 | -0.74 3.23 -0.70 | -0.01 -0.01 0.01 | 0.04 0.03 | -2.53 -2.64", "C5 | 2.47 -2.28 -0.71 | -0.01 0.02 0.00 | -0.47 -0.48 | -2.20 -2.23", "C6 | 0.80 -1.31 2.07 | -0.01 -0.01 0.02 | 0.56 0.58 | -2.24 -2.25", "C7 | -0.92 -2.30 -0.73 | -0.01 -0.01 0.00 | 0.55 0.58 | -2.24 -2.26", "Si1 | 2.40 1.37 0.00 | -0.04 -0.02 -0.03 | -0.01 0.06 | 2.87 2.87", "Si2 | 0.80 0.45 -2.62 | 0.01 0.00 0.05 | -0.01 0.06 | 2.88 2.88", "C8 | -0.75 -0.42 -3.18 | 0.01 0.00 0.00 | 0.00 0.01 | -2.86 -2.86", "C9 | 2.34 1.36 1.88 | 0.00 0.00 -0.01 | 0.00 0.01 | -2.86 -2.86", "C10 | 2.33 3.15 -0.66 | 0.00 0.00 0.01 | -0.01 0.03 | -2.79 -2.85"]}, "curves_in_HSE06": {"columns": "x | Q in u½Å | the cell's energy in eV above its own minimum, of Ga_Si–v_Si(0) | of Ga_Si–v_Si(-1). Brackets mark a point that the curve leaves out, as one charge's electrons are changing their state there or before it, and a dash one that wasn't obtained.", "points": ["-3.22 | -2.90 | 2.597 | –", "-2.40 | -2.16 | 1.409 | (2.257)", "-1.62 | -1.46 | 0.619 | 1.619", "-0.84 | -0.75 | 0.156 | 0.790", "0.00 | 0.00 | 0.000 | 0.230", "0.25 | 0.23 | 0.013 | 0.129", "0.50 | 0.45 | 0.049 | 0.057", "0.75 | 0.68 | 0.108 | 0.014", "1.00 | 0.90 | 0.187 | 0.000", "1.78 | 1.61 | 0.549 | 0.135", "2.66 | 2.40 | (1.078) | 0.587", "3.60 | 3.25 | (1.858) | 1.378", "4.65 | 4.19 | – | 2.564"]}, "host_crystal": {"primitive_cell_Å": ["3.0779 0.0000 0.0000", "-1.5390 2.6655 0.0000", "0.0000 0.0000 10.0772"], "supercell_matrix": [[0, 4, 0], [2, -1, -1], [-5, -2, 0]], "nearest_image_Å": 12.3, "means_over_directions_in_r²SCAN": {"optical_permittivity": 6.64, "static_permittivity": 10.0, "mean_longitudinal_optical_phonon_meV": 121}, "masses_of_one_band_and_valley_in_HSE06": {"electron": {"density_of_states": 0.35, "harmonic_mean": 0.34}, "hole": {"density_of_states": 1.6, "harmonic_mean": 0.68}}}, "notes_on_the_results": {"notes_with_values_in_HSE06_unless_they_name_another_method": ["The search for starts, in HSE06 or r²SCAN, met a state well under its own lowest Ga_Si–v_Si(0), at this charge or another, in which the host had rearranged further or another defect had formed. That state wasn't taken as a start.", "Ga_Si–v_Si(0) has opposed moments, and may be a broken-symmetry stand-in for its true spin state.", "This Ga_Si–v_Si(-1) lies 0.02 eV above the lowest that was found at that charge. The level between the two charges' lowest states is at 0.71 eV from the valence band's edge.", "The search for starts, in HSE06 or r²SCAN, met a state well under its own lowest Ga_Si–v_Si(-1), at this charge or another, in which the host had rearranged further or another defect had formed. That state wasn't taken as a start.", "In the search for starts Ga_Si–v_Si(-1) had another spin within 0.1 eV, so its spin is undecided.", "Ga_Si–v_Si(-1) has opposed moments, and may be a broken-symmetry stand-in for its true spin state.", "In the search for starts this pair at -1 lay above its separated parts at every Fermi level, so there it isn't bound, and would last only while they can't move."]}, "run_times": ["HSE06 relaxation and search for lower electronic states in our DFT code, 3 runs (159 atoms): 25 to 30 s each on one H100.", "HSE06 in our DFT code: both charges' relaxations, the points of both curves, and the searches for lower electronic states (159 atoms): 232 s on one H100.", "HSE06 relaxation of the perfect supercell, and band edges in the primitive cell, in our DFT code (160 atoms): 12 s on one H200.", "HSE06 electron–phonon couplings with the band edges in our DFT code (159 atoms): 125 s on one H100.", "DD-r²SCAN in our DFT code: both charges' relaxations, the points of both curves, and the searches for lower electronic states (159 atoms): 252 s on one H100.", "DD-r²SCAN relaxation of the perfect supercell, and band edges in the primitive cell, in our DFT code (160 atoms): 15 s on one H100.", "HISS in our DFT code: both charges' relaxations, the points of both curves, and the searches for lower electronic states (159 atoms): 270 s on one H100.", "HISS relaxation of the perfect supercell, and band edges in the primitive cell, in our DFT code (160 atoms): 33 s on one H200.", "r²SCAN in our DFT code: both charges' relaxations, the points of both curves, and the searches for lower electronic states (159 atoms): 1,302 s on 32 vCPUs (AMD EPYC 9755).", "r²SCAN relaxation of the perfect supercell, and band edges in the primitive cell, in our DFT code (160 atoms): 17 s on 32 vCPUs (AMD EPYC)."]}